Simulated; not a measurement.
{"formula": "EuZn2Ge2", "space_group": "P4/nmm", "property": "dilute substitutional solute", "of": {"solute": "Ni"}, "method": {"name": "r²SCAN supercell, relaxed in a fixed cell and corrected for its strain", "program": "dft", "known_error": "In pure non-magnetic metals, plain r²SCAN missed 22 measured heats of solution by 0.13 eV on average and up to 0.5, 32 changes of volume by 0.6 Å³ and up to 3.8, with transition metals' the worst, and 18 bindings with a vacancy by 0.07 eV and up to 0.2, and all three heats at saturation were 0.3 to 0.7 eV too high; no compound was checked; no magnet was checked in this functional."}, "notes": ["One atom of Ni took the place of one of Zn or Ge or Eu in an antiferromagnetic supercell of 100 atoms that repeats every 9.6 Å, and the atoms were relaxed in the fixed cell. Each of five unlike sites was calculated.", "An element's sites are numbered in the order in which the structure lists them.", "The remaining notes are on the crystal's structure and ground state.", "r²SCAN puts Eu's filled 4f levels too high, which narrows the gap of a compound of divalent Eu or closes it, and its volume can be 5% too small.", "r²SCAN can choose the wrong magnetic order in a metal."], "caution": "The crystal's structure or ground state is in some doubt; see the notes after the results.", "structure": {"origin_choice": 2, "cell": {"a": 4.313, "c": 10.484}, "sites": [["Eu", "2c", 0.25, 0.25, 0.2502], ["Zn", "2a", 0.75, 0.25, 0], ["Zn", "2c", 0.25, 0.25, 0.6328], ["Ge", "2b", 0.75, 0.25, 0.5], ["Ge", "2c", 0.25, 0.25, 0.8649]], "relaxed_in": "r²SCAN", "starting_structure": "a calculated one from the Materials Project"}, "values": {"replaces": "Zn", "site": ["Zn", "2c", 0.25, 0.25, 0.6328], "heat_of_solution_from_its_element_eV": -0.81, "chemical_potential_of_the_replaced_atom_for_that_heat_from_its_element_eV": -0.2, "heat_of_solution_at_saturation_eV": -0.15, "change_of_volume_Å3_per_solute_atom": -10.1}, "ground_state": {"method": "r²SCAN", "program": "dft", "energy_above_hull_meV_per_atom": 0, "magnetic_order": "antiferromagnetic", "kind_of_order_is_decided_in_this_method": false}, "notes_on_the_results": {"notes": ["Its heat of solution on Zn2 is −0.81 eV, counted from ferromagnetic fcc Ni (space group Fm-3m), so dissolving it gives off heat. That is for the growth of the host that favours the solute most, with a chemical potential, counted from the element at 0 K, of −0.20 eV for Zn, in equilibrium with elemental Ge and solid Eu₃Zn₄Ge₄ (structure by analogy). The heat would be −0.21 eV on Zn1, −0.02 eV on Ge1, 0.83 eV on Ge2 and 2.07 eV on Eu, in the growth that favours each. So those differences needn't be site preferences. The Ni prefers the site of Zn2 to that of Ge1 by 0.85 eV where the host is grown poorest in Zn, the site of Zn2 to that of Ge1 by 0.73 eV where it is poorest in Ge, and the site of Zn2 to that of Ge1 by 0.74 eV where it is poorest in Eu. At saturation the heat on Zn2 is −0.15 eV, with chemical potentials, counted from the elements at 0 K, of −0.56 eV for Ni and −0.10 eV for Zn, in equilibrium with solid Eu₃Zn₈Ge₄ (structure by analogy) and solid EuNiGe₃ from the Materials Project. That heat depends on how stable solid Eu₃Zn₈Ge₄ really is, for which only a predicted structure was used. With little or no cost even then, it may dissolve far beyond the dilute limit, or form a compound that isn't listed.", "With the Ni on Zn2, relaxing moves the nearest atoms: 5 Ge by 0.13 Å inwards on average. The Ni ends 0.15 Å off the site, and as nearest neighbours has 5 Ge at 2.38 Å. By the cell's stress and the host's bulk modulus, each atom of Ni would shrink the crystal by 10.1 Å³, or 52% of a mean atom's volume. The Ni itself has next to no moment. The cell has a net moment of 0.15 μB.", "On Zn1 the Ni would change the volume by −9.6 Å³, and has 4 Ge at 2.46 Å and 4 Zn at 2.97 to 3.03 Å. On Ge1 it would change the volume by −10.8 Å³, and has 4 Zn at 2.45 to 2.51 Å and 4 Ge at 2.55 to 3.11 Å. On Ge2 it would change the volume by −6.4 Å³, and has 5 Zn at 2.34 to 2.41 Å. On Eu it would change the volume by −0.8 Å³, ends 1.81 Å off the site, and has 3 Zn at 2.25 to 2.50 Å and 3 Ge at 2.41 to 2.50 Å.", "No site between the atoms was calculated. Each cell was relaxed again after the Ni had been pushed 0.3 Å off its place, so that no symmetry could hold it. That gained no more than 0.02 eV. A lower form may still have been missed. Zero-point motion and the entropy of vibrations are left out.", "The remaining notes are on the crystal's structure and ground state.", "The magnetic order is undecided, since the lowest states are too close to rank with confidence."]}, "run_times": {"this_property": ["Choice of a supercell: 1 s on 16 vCPUs (Intel Xeon).", "r²SCAN single point, 13 runs (spin-polarised): from 85 s (20 atoms, 450 k-points) to 7.6 min (100 atoms, 9 k-points) on 16 vCPUs, summing to 56 min.", "r²SCAN single point, 5 runs (100 atoms, 90 k-points, spin-polarised): 19 to 36 min each on 32 vCPUs (Intel Xeon), summing to 2.1 h.", "r²SCAN relaxation in a fixed cell, 15 runs (100 atoms, 9 k-points, spin-polarised): from 4.0 min (5 steps) to 23 min (14 steps) on 16 vCPUs, summing to 2.5 h.", "Together these used 121 vCPU-hours.", "Its runs, timed or not, include those on the perfect crystal, but not any shared ones behind its elements' energies and its competing phases."]}}